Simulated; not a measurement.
{"formula": "C7H7BO3", "space_group": "Cc", "property": "refractive index and optical absorption", "method": {"name": "r²SCAN+rVV10 by independent particles, moved to HSE06's gap, without excitons, local fields, phonons or spin–orbit coupling", "program": "dft", "known_error": "In our tests on three crystals of molecules or rare-gas atoms the refractive index was 6 to 9% too high, partly because their relaxed cells are denser than the measured ones."}, "notes": ["Local fields, which are strong in a molecule or a molecular ion, would lower the index most along its bonds, and can halve the birefringence, though they hardly changed a carbonate's.", "The onsets rest on HSE06's gap, which is too narrow in such crystals, and leave out excitons, which lower a real edge and so take back much of that error, or reverse it. In our two tests, that gap lay 0.3 and 0.4 eV above the measured edge of absorption.", "Coordinates of k are in the reciprocal axes of the conventional cell.", "The remaining notes are on the crystal's structure and ground state.", "In a crystal of molecules, the gap in r²SCAN+rVV10 was typically 35 to 45% narrower than by G₀W₀ in our tests."], "values": {"refractive_index_at_long_wavelengths": 1.81, "electronic_permittivity": 3.27, "refractive_index_at_589_nm": 1.88, "refractive_index_at_589_nm_by_polarisation": {"at 17° from c": 1.54, "at 12° from a": 1.91, "along b": 2.14}, "birefringence_at_long_wavelengths": 0.498, "birefringence_at_589_nm": 0.593, "abbe_number": 14, "onset_of_direct_absorption_at_1_per_μm_eV": 3.74, "onset_above_band_gap_eV": 0.03, "onset_of_direct_absorption_at_10_per_μm_eV": 3.84, "direct_absorption_at_589_nm_per_μm": 0, "efficiency_of_an_ideal_solar_cell_0.5_μm_thick_by_direct_absorption_percent": 0.4}, "structure": {"cell": {"a": 10.953, "b": 9.786, "c": 6.915, "beta": 118.67}, "sites": [["C", "4a", 0, 0.0034, 0], ["C", "4a", 0.0011, 0.1444, 0.9979], ["C", "4a", 0.2614, 0.3542, 0.4247], ["C", "4a", 0.2611, 0.4958, 0.4244], ["C", "4a", 0.3802, 0.1343, 0.4597], ["C", "4a", 0.3798, 0.4305, 0.9614], ["C", "4a", 0.3812, 0.2832, 0.4602], ["H", "4a", 0.0932, 0.0521, 0.5302], ["H", "4a", 0.0929, 0.2005, 0.0232], ["H", "4a", 0.1679, 0.4508, 0.8995], ["H", "4a", 0.1695, 0.2979, 0.3992], ["H", "4a", 0.1744, 0.2405, 0.7689], ["H", "4a", 0.2835, 0.0842, 0.4359], ["H", "4a", 0.4923, 0.1032, 0.0327], ["B", "4a", 0.3795, 0.2701, 0.9585], ["O", "4a", 0.0046, 0.2968, 0.5571], ["O", "4a", 0.2617, 0.1927, 0.8618], ["O", "4a", 0.4799, 0.0649, 0.4847]], "relaxed_in": "r²SCAN+rVV10", "starting_structure": "a measured one from the Crystallography Open Database"}, "ground_state": {"method": "r²SCAN+rVV10", "program": "dft", "energy_above_hull_meV_per_atom": 208, "magnetic_order": "none"}, "notes_on_the_results": {"notes": ["Every transition is moved up by 0.78 eV, which makes the least direct gap 3.74 eV, as in HSE06. The band gap in HSE06 is 3.71 eV, and without phonons nothing is absorbed between the two.", "The transition across r²SCAN+rVV10's least direct gap, at a point near k = (1.09, 0, −0.14), is weak: its Kane energy 2|p|²/m is 0.46 eV, as a mean over polarisations. The first transition at that point whose mean Kane energy is 1 eV or more lies 0.52 eV higher.", "Some polarisation reaches 1 per μm at 3.74 eV, and at 3.88 eV all of them do, a spread of 0.14 eV. The first polarisation lies at 5° from a and the last nearly perpendicular to the ab plane, 86° apart.", "Up to 11 eV, the mean ε₂, smoothed by 0.1 eV, has peaks of 4.9 at 4.3 eV, 4.7 at 4.8 eV, 4.0 at 6.6 eV and 1.3 at 10.1 eV.", "The remaining notes are on the crystal's structure and ground state.", "Its volume ends 6% smaller than in the measured structure from which it began. The calculation leaves out thermal and zero-point expansion."]}, "run_times": {"this_property": ["HSE06 single point with band energies (36 atoms, 36 k-points, bands at 6 k-points): 34 s on 16 vCPUs (AMD EPYC).", "r²SCAN+rVV10 single point with independent-particle optics (36 atoms, 60 k-points, 139 bands, k·p interpolation between the k-points): 29 s on 16 vCPUs (AMD EPYC).", "r²SCAN+rVV10 single point with independent-particle optics (36 atoms, 60 k-points, 1 k-point for the optics, 50 empty bands): 18 s on 16 vCPUs (AMD EPYC).", "Together these used 22 vCPU-minutes."]}}